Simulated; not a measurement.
{"formula": "HfVP", "space_group": "Pnma", "property": "relaxed structure and formation energy", "method": {"name": "r²SCAN", "program": "dft", "known_error": "On compounds other than oxides and halides in our tests, it missed measured formation enthalpies by 0.06 eV per atom and volumes by 1.6% on average. Its competing phases and elements may have used any of our builds. Put on one zero, their energies agreed within 0.13 meV per atom in nine of ten, but about one magnetic run in fifty ended in another state."}, "notes": ["A learned potential took the relaxation's first steps, and DFT finished it. No distortion of lower symmetry was looked for, except any that an order of spins or orbitals brings, so the crystal may be unstable against one.", "The values with spin–orbit coupling rest on a further run, with no atom moved. All the others leave it out.", "The hull is built from a list of measured and predicted phases of these elements, in the same method. Most of those were relaxed by a learned potential and then loosely by DFT, which in a few left the potential's cell as it was.", "In our tests the cohesive energies of 22 transition metals missed by 0.4 eV per atom on average, and a compound carries its elements' errors in proportion.", "The states at the Fermi level are averaged over about 0.1 eV.", "Our list of phases has no other structure of this formula, so none was compared."], "values": {"formation_energy_eV_per_atom": -1.173, "energy_above_hull_meV_per_atom": 0, "cohesive_energy_eV_per_atom": 5.98, "band_gap_eV": 0.0, "states_at_fermi_level_per_eV_per_atom": 0.42, "unenhanced_sommerfeld_coefficient_mJ_per_K2_per_mol_of_atoms": 0.98, "density_g_per_cm3": 9.71, "volume_Å3_per_atom": 14.85, "magnetic_order": "none", "formation_energy_with_spin_orbit_eV_per_atom": -1.174, "band_gap_with_spin_orbit_eV": 0.0, "states_at_fermi_level_with_spin_orbit_per_eV_per_atom": 0.41, "dimensions_of_bonding": 3, "is_polar": false, "nearest_neighbours_Å": {"V–P": 2.42, "Hf–P": 2.64}, "neighbours": {"Hf": "5 P (2 at 2.64, 2 at 2.65 and 1 at 2.80 Å), 6 V at 2.90 to 3.22 Å and 6 Hf (2 at 3.20, 2 at 3.47 and 2 at 3.52 Å)", "V": "4 P (2 at 2.42, 1 at 2.51 and 1 at 2.53 Å), 2 V at 2.59 Å and 6 Hf at 2.90 to 3.22 Å [VP₄ tetrahedron, angles 91 to 120°]", "P": "4 V (2 at 2.42, 1 at 2.51 and 1 at 2.53 Å) and 5 Hf (2 at 2.64, 2 at 2.65 and 1 at 2.80 Å)"}, "lowest_mixture_of_other_formulas": [{"formula": "Hf3P2", "space_group": "Pnma", "share_of_atoms": 0.556, "formation_energy_eV_per_atom": -1.26, "structure_is_from": "the Materials Project"}, {"formula": "V3P", "space_group": "P4_2/n", "share_of_atoms": 0.444, "formation_energy_eV_per_atom": -0.735, "structure_is_from": "the Materials Project"}], "energy_above_that_mixture_meV_per_atom": -146}, "structure": {"cell": {"a": 6.556, "b": 3.468, "c": 7.838}, "sites": [["Hf", "4c", 0.0411, 0.25, 0.1684], ["V", "4c", 0.13, 0.25, 0.5577], ["P", "4c", 0.2601, 0.25, 0.8619]], "relaxed_in": "r²SCAN", "before_relaxation": {"source": "a calculated one from the Materials Project", "space_group": "Pnma", "cell": {"a": 6.546, "b": 3.473, "c": 7.823}, "sites": [["Hf", "4c", 0.041, 0.25, 0.1684], ["V", "4c", 0.1302, 0.25, 0.5576], ["P", "4c", 0.2599, 0.25, 0.8616]]}}, "notes_on_the_results": {"notes": ["Through its 5 P, Hf shares edges with 6 Hf and 6 V, and corners with 8 Hf (Hf–P–Hf 138°) and 8 V. Through its 4 P, V shares edges with 6 Hf and 2 V, and corners with 8 Hf and 8 V (V–P–V 91 to 134°).", "The formation energy is relative to hcp Hf, bcc V and black P (measured enthalpies usually start from red P or else from white P, which lies higher).", "The relaxed crystal is itself among the listed phases, one from the Materials Project, and the Materials Project or the COD lists a sample in its space group.", "No lower state came from starting with parallel or opposed spins."]}, "run_times": {"relaxation_and_ground_state": ["r²SCAN single point, 10 runs (12 atoms): from 12 s (180 k-points, light settings) to 53 s (200 k-points, spin-polarised, light settings) on 4 vCPUs (AMD EPYC), summing to 4.2 min.", "r²SCAN single point, 3 runs (spin-polarised, light settings): from 10 s (12 atoms, 200 k-points) to 21 s (24 atoms, 96 k-points) on 16 vCPUs (AMD EPYC), summing to 48 s.", "r²SCAN relaxation (12 atoms, 216 k-points, 5 steps): 10 s on 16 vCPUs (Intel Xeon).", "r²SCAN single point with band energies (12 atoms, 270 k-points, bands at 226 k-points): 12 s on 16 vCPUs (AMD EPYC).", "r²SCAN single point with density of states (12 atoms, 108 k-points, 864-point k-mesh for the density of states): 9 s on 16 vCPUs (AMD EPYC).", "r²SCAN+SOC single point with density of states (12 atoms, 108 k-points, 864-point k-mesh for the density of states): 33 s on 16 vCPUs (Intel Xeon).", "Together these used 47 vCPU-minutes."]}}